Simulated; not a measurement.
{"material": "amorphous Zr₆₁Hf₃₉ oxide", "nominal_atomic_percent": {"Hf": 13.0, "O": 66.67, "Zr": 20.33}, "how_its_cells_were_made": "The learned potential PET-MAD-S 1.6 cooled 6 melts of about 100 atoms (starting temperature 4300 to 4400 K) at 94 to 96 K/ps, with its pressure corrected to DFT's, to 45% of their starting temperature, and then to 300 K in a few ps. VASP, in r²SCAN+rVV10 without spin, then relaxed each glass's atoms and volume at 0 K. Springs kept the hot anions from pairing. So fast a quench leaves more disorder than a real glass has, and the composition may really crystallise or unmix.", "cell": "Number 6 of 6. One cell's values scatter about the glass's.", "atoms_in_the_cell": {"Hf": 13, "O": 68, "Zr": 21}, "structure": {"method": "A learned potential's quench, last relaxed in r²SCAN+rVV10 by our DFT code.", "cubic_cell_side_angstrom": 10.798, "positions_angstrom": {"Hf": [[8.08, 9.5, 1.56], [3.29, 6.07, 2.08], [2.54, 3.04, 1.16], [5.6, 3.78, 2.55], [6.56, 7.34, 7.05], [7.95, 1.7, 9.63], [0.72, 9.86, 5.72], [5.29, 7.48, 10.4], [3.89, 5.43, 7.81], [5.05, 5.87, 4.76], [9.22, 4.73, 4.11], [8.4, 7.1, 9.9], [8.12, 2.2, 1.99]], "O": [[3.57, 10.55, 1.64], [5.28, 0.93, 7.13], [10.53, 5.18, 7.79], [8.27, 8.45, 6.54], [6.34, 7.46, 4.98], [10.71, 8.08, 5.29], [1.73, 4.78, 1.81], [8.37, 5.71, 5.67], [8.0, 6.17, 8.08], [5.49, 3.89, 4.58], [9.6, 3.41, 5.63], [9.43, 2.62, 8.29], [6.74, 8.31, 8.92], [6.36, 2.8, 0.85], [2.37, 4.86, 6.54], [3.82, 6.87, 6.15], [2.41, 8.7, 5.18], [5.76, 5.47, 6.79], [1.67, 7.33, 3.02], [6.32, 9.79, 2.47], [5.08, 9.7, 10.56], [1.41, 0.3, 9.88], [9.3, 8.6, 2.77], [7.48, 0.5, 0.63], [7.1, 3.46, 8.98], [0.17, 5.5, 5.17], [9.49, 8.69, 0.14], [4.16, 3.38, 8.28], [2.6, 5.43, 9.34], [1.44, 2.39, 7.84], [9.68, 0.49, 9.87], [10.41, 10.06, 7.47], [9.14, 0.53, 2.53], [1.49, 7.37, 7.2], [9.11, 2.76, 0.28], [0.36, 6.43, 0.21], [5.32, 5.78, 2.7], [5.89, 1.24, 9.7], [5.45, 5.57, 9.74], [6.37, 1.74, 3.1], [1.37, 9.2, 1.31], [1.36, 10.64, 3.88], [8.82, 5.42, 10.75], [9.96, 0.31, 5.18], [1.68, 8.5, 9.46], [10.0, 5.84, 2.57], [3.67, 10.34, 8.64], [4.12, 10.64, 4.23], [3.84, 1.94, 0.0], [2.29, 10.68, 6.67], [1.49, 1.78, 2.32], [9.98, 7.69, 8.66], [0.9, 3.34, 10.68], [4.26, 7.5, 8.56], [1.19, 2.38, 4.9], [4.17, 4.4, 0.97], [6.94, 10.76, 5.18], [3.62, 7.6, 0.72], [7.24, 2.72, 6.3], [5.29, 9.1, 6.75], [3.91, 2.53, 2.72], [7.66, 4.07, 2.9], [7.71, 0.18, 8.16], [3.75, 2.19, 5.68], [4.26, 8.01, 3.42], [3.16, 5.5, 4.04], [7.09, 7.79, 0.59], [9.94, 3.14, 2.77]], "Zr": [[2.72, 9.22, 3.03], [5.26, 3.52, 9.98], [2.83, 9.78, 10.63], [5.86, 1.87, 5.3], [5.77, 10.27, 8.58], [10.68, 1.37, 3.53], [1.01, 6.45, 9.07], [10.67, 9.59, 9.42], [8.23, 4.09, 7.35], [0.23, 1.97, 9.43], [3.25, 8.72, 7.18], [5.67, 9.29, 4.3], [1.88, 6.64, 5.16], [8.49, 10.43, 6.42], [2.85, 1.47, 4.04], [0.7, 3.72, 6.41], [3.39, 1.46, 7.57], [9.79, 6.9, 6.63], [10.78, 7.7, 1.84], [10.3, 4.56, 0.97], [5.36, 0.71, 1.01]]}}, "density": {"method": "The volume that VASP's r²SCAN+rVV10 gave after the learned potential's quench.", "known_error": "It was 4% from the measured density (root mean square) in 45 oxide glasses and dense films.", "g_per_cm3": 7.02}, "thermal_conductivity": {"method": "Calculated by the harmonic theory of Allen and Feldman, in r²SCAN+rVV10 without spin, by our plane-wave PAW DFT code. That relaxed the cell's atoms again at its volume, to 0.003 eV/Å, and found its force constants by perturbation theory, at 500 eV and Γ. They were interpolated to 4×4×4 wavevectors, with the long-ranged forces of the Born charges. A mode's diffusivity sums its couplings to the others by the heat flux, and we gave that sum's delta function a Gaussian's standard deviation of 1.1 meV, which is four spacings of the lower half of the modes. The modes have Bose–Einstein statistics, and the structure is frozen at every temperature. Anharmonicity, the long free paths of sound waves, any electrons' heat and a film's interfaces are left out.", "known_error": "It usually reads low, and it failed its check on films. For about 55 bulk oxide glasses at room temperature, it gave a median 0.8 of the measured value, and 0.65 to 1.1 for eight in ten. About a quarter of those were measured as diffusivities, which we multiplied by our own heat capacities. For 19 oxide and nitride films the median was 0.8 too, but that range was 0.5 to 1.6, and it predicted the changes between one laboratory's films no better than assuming none. In–Zn and In–Ga–Zn oxides read 0.45 to 0.75, and no oxide of Hf or Zr could be checked. Other temperatures are nearly unchecked, and the cold values can be much lower still, as Si₃N₄'s was at 100 K.", "cautions": ["Some of these results are doubtful; see the notes after them."], "at_300_k_w_per_m_k": 0.916, "along_x_y_and_z_at_300_k_w_per_m_k": [1.02, 0.876, 0.855], "by_temperature_w_per_m_k": {"100 K": 0.43, "150 K": 0.614, "200 K": 0.75, "250 K": 0.847, "300 K": 0.916, "400 K": 1.0, "500 K": 1.05, "600 K": 1.08}, "notes_on_the_results": {"cautions": ["In this cell, some interpolated modes away from Γ are imaginary, and are left out.", "In this cell, halving or doubling the Gaussian changes the value at 100 K by 12%."]}}, "dielectric_response": {"method": "Perturbation theory in r²SCAN+rVV10 by our DFT code, on a shifted 2×2×2 mesh, with the ions' part from the harmonic modes at Γ. One soft mode can dominate that part in a cell.", "known_error": "These weren't themselves checked against measurements. In 356 oxide cells both constants were a median 2% above those of a method in VASP, whose static constant erred by about 25% against measured oxides. That one was 1.6 to 1.8 times too high for five of nine films with much La or Zr, and only 0.4 to 0.6 of the four highest measured constants, those of Nb₂O₅, SrTa₂O₆, LaLuO₃ and a bismuth borate.", "electronic_dielectric_constant": 4.62, "static_dielectric_constant": 37.7, "mean_born_charges_e": {"Hf": 4.97, "O": -2.56, "Zr": 5.2}}, "run_times": ["r²SCAN+rVV10 relaxation, perturbation theory with a field and Allen–Feldman sums in our DFT code (102 atoms): 767 s on 16 vCPUs (AMD EPYC)."]}